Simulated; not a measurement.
{"formula": "Ta2Nb2Pd", "space_group": "I4/mmm", "property": "optical response and colour of a metal", "method": {"name": "r²SCAN", "program": "dft", "known_error": "In our tests on 21 metals, its reflectance near 633 nm missed the measured one by 4 percentage points in the median, but by 19 to 28 in copper, TiN and AuAl₂, and in an earlier test by 38 in VN."}, "notes": ["The spectrum is that of independent particles, without local fields or spin–orbit coupling. The free electrons' damping isn't calculated, but taken as 0.1 eV. The transitions between bands are smeared by 0.1 eV, and their lifetimes, which would smooth peaks and dips, are left out.", "A reflectance is a flat surface's at normal incidence, and the colour is that of its mirror reflection in daylight. They and ε are means over polarisations. The film is free-standing and has that mean ε, and the sunlight is AM1.5G. The sphere is far smaller than the wavelength, and a value for a range is a mean over photon energy.", "The lowest plasmon is taken as the first energy at which ε₁ rises through zero with an ε₂ under 2, or under 5 if that zero is sharp. The strongest peak of energy loss can lie far higher. Over 8 eV ε₁ often grazes zero, so the plasmon can be many eV wide, and another zero could have counted. Its energy hasn't been tested against measurement."], "structure": {"cell": {"a": 3.294, "c": 16.008}, "sites": [["Ta", "4e", 0, 0, 0.401], ["Nb", "4e", 0, 0, 0.1999], ["Pd", "2a", 0, 0, 0]], "relaxed_in": "r²SCAN", "starting_structure": "a calculated one from the Alexandria database"}, "values": {"unscreened_plasma_energy_of_free_electrons_eV": 4.68, "least_unscreened_plasma_energy_over_polarisations_eV": 4.03, "polarisation_of_plasmon_and_onset": "across c", "lowest_plasmon_eV": 12.82, "interband_onset_eV": null, "reflectance_percent": {"450 nm": 53, "550 nm": 64, "633 nm": 65, "650 nm": 65}, "permittivity_at_633_nm": {"ε1": -8.4, "ε2": 29}, "interband_ε2": {"0.5 eV": 118, "0.75 eV": 65, "1 eV": 64, "1.25 eV": 49, "1.5 eV": 37, "2 eV": 29, "3 eV": 16, "5 eV": 15}, "plasmonic_quality_−ε1/ε2_at_633_nm": 0.29, "colour_CIELAB": {"L*": 84, "a*": -2, "b*": 9, "C*": 9}, "sunlight_absorbed_by_an_opaque_piece_percent": 33, "daylight_through_a_10_nm_film_percent": 18, "width_of_hyperbolic_range_eV": 0.0, "absorption_of_a_small_sphere_in_water_um2_per_um3": {"400 to 700 nm": 14, "700 to 1350 nm": 3.2}, "mean_interband_ε2_from_800_to_2500_nm": 61}, "ground_state": {"method": "r²SCAN", "program": "dft", "energy_above_hull_meV_per_atom": 70, "magnetic_order": "none"}, "notes_on_the_results": {"notes": ["The free electrons' plasma energy is 4.68 eV (5.0 across c and 4.0 along c). The plasmon is given for light polarised across c, where the crystal conducts best. That polarisation's ε₁ first rises through zero at 0.89 eV, but with an ε₂ of 59 that is too damped to count as a plasmon. The lowest zero that is sharp, or has little loss, is the plasmon at 12.82 eV.", "Up to 8 eV, the mean ε₂ of the transitions between bands has a local peak of 16 at 4.5 eV. For light polarised across c, the ε₂ of the transitions between bands is already over 1 at 0.3 eV, the lowest energy that is looked at, so no onset is given. A clear window, in which it stays under 1 just above the plasmon, is looked for only where the plasmon lies under 5 eV.", "At 633 nm, depending on the polarisation, it reflects 66% across c and 63% along c, a contrast of 3 points.", "The absorption of a small sphere of it in water has no strong, clear peak between 0.5 and 5 eV, but rises to 35 μm² per μm³ by 5 eV. The sphere's plasmon needs ε₁ near −3.5 and a small ε₂.", "From 3.20 eV to 3.57 eV, ε₁ is negative for one polarisation and positive for another, and that is the widest of several such stretches. But to count as hyperbolic it has to be larger in size than ε₂ in both, and no such range is 0.05 eV wide. Within that stretch it comes nearest at 3.40 eV, where ε is −2.2 + 13i across c and 1.2 + 15i along c."]}, "run_times": {"this_property": ["r²SCAN single point with independent-particle optics (5 atoms, 675 k-points, 89 bands, k·p interpolation between the k-points): 74 s on 4 vCPUs (Intel Xeon)."]}}